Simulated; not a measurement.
{"formula": "SnV3Cl8", "space_group": "R-3m", "property": "relaxed structure and formation energy", "method": {"name": "r²SCAN+U+rVV10 (U = 1 eV on V)", "program": "dft", "known_error": "On oxides and halides with a U in our tests, it missed measured formation enthalpies by 0.03 eV per atom and volumes by 2% on average. Its competing phases and elements may have used any of our builds. Put on one zero, their energies agreed within 0.13 meV per atom in nine of ten, but about one magnetic run in fifty ended in another state."}, "notes": ["A learned potential took the relaxation's first steps, and DFT finished it. No distortion of lower symmetry was looked for, except any that an order of spins or orbitals brings, so the crystal may be unstable against one.", "The values with spin–orbit coupling rest on a further run, with no atom moved and the spins started along c. All the others leave it out.", "The hull is built from a list of measured and predicted phases of these elements, in the same method. Most of those were relaxed by a learned potential and then loosely by DFT, which in a few left the potential's cell as it was.", "The energies of the metals with a U, and of O₂, F₂ and Cl₂, each have a shift that is fitted to measured formation enthalpies.", "A label such as Cl1 counts that element's sites, in the structure's order.", "The formation energy is relative to grey Sn, V's fitted energy and Cl₂'s fitted energy.", "Our list of phases has no other structure of this formula, so none was compared.", "Its gap is called direct or indirect in the zone of the magnetic cell, which is twice as large as the crystal's primitive cell and folds its bands.", "In our tests on five chlorides and bromides, the gap in r²SCAN with a U was up to 1.5 eV too narrow.", "r²SCAN+U+rVV10 can choose the wrong magnetic order, or give one to a crystal that really has none."], "caution": "Some of these results are doubtful; see the notes after them.", "structure": {"cell": {"a": 7.57, "c": 17.328}, "sites": [["Sn", "3a", 0, 0, 0], ["V", "9e", 0.5, 0, 0], ["Cl", "6c", 0, 0, 0.2562], ["Cl", "18h", 0.1502, 0.8498, 0.5858]], "relaxed_in": "r²SCAN+U+rVV10 (U = 1 eV on V)", "before_relaxation": {"source": "a calculated one from the Alexandria database", "space_group": "C2/m", "cell": {"a": 13.162, "b": 7.602, "c": 7.747, "beta": 125.2}, "sites": [["Sn", "2a", 0, 0, 0], ["V", "2b", 0, 0.5, 0], ["V", "4e", 0.25, 0.25, 0], ["Cl", "4i", 0.2595, 0, 0.2205], ["Cl", "4i", 0.2637, 0, 0.7949], ["Cl", "8j", 0.0174, 0.2769, 0.7794]]}}, "values": {"formation_energy_eV_per_atom": -1.439, "energy_above_hull_meV_per_atom": 64, "band_gap_eV": 2.67, "gap_is_direct": true, "least_direct_gap_eV": 2.67, "density_g_per_cm3": 3.22, "volume_Å3_per_atom": 23.89, "magnetic_order": "antiferromagnetic", "kind_of_order_is_decided_in_this_method": false, "net_moment_μB_per_formula_unit": 0.0, "formation_energy_with_spin_orbit_eV_per_atom": -1.435, "band_gap_with_spin_orbit_eV": 2.62, "dimensions_of_bonding": 2, "is_polar": false, "nearest_neighbours_Å": {"V–Cl": 2.51, "Sn–Cl": 2.78}, "neighbours": {"Sn": "6 Cl at 2.78 Å [SnCl₆ octahedron, angles 83 to 97°]", "V": "6 Cl (4 at 2.51 and 2 at 2.56 Å) [VCl₆ octahedron, angles 83 to 97°]", "Cl1": "3 V at 2.56 Å", "Cl2": "2 V at 2.51 Å (98° apart) and 1 Sn at 2.78 Å"}, "shortest_distances_of_other_pairs_Å": {"Sn–V": 3.79, "V–V": 3.79}, "lowest_mixture_of_other_formulas": [{"formula": "VCl2", "space_group": "P-3m1", "share_of_atoms": 0.75, "formation_energy_eV_per_atom": -1.623, "structure_is_from": "the Materials Project"}, {"formula": "SnCl2", "space_group": "Pnma", "share_of_atoms": 0.25, "formation_energy_eV_per_atom": -1.144, "structure_is_from": "the Materials Project"}], "energy_above_that_mixture_meV_per_atom": 64}, "notes_on_the_results": {"notes": ["The crystal's relaxation began in space group C2/m with 12 atoms in the primitive cell, and ended within 0.03 Å of the higher symmetry of space group R-3m.", "Through its 6 Cl, Sn shares edges with 6 V. Through its 6 Cl, V shares edges with 2 Sn and 4 V.", "The strongest bonds, judged by their lengths, form layers, and the shortest contact between those is Cl–Cl at 3.57 Å.", "The magnetic order is undecided, since the lowest states are too close to rank with confidence.", "The gap depends on the order: in r²SCAN+U+rVV10 and on the same k-points, another state, with a net moment of 9.0 μB per formula unit, has a gap that is 0.24 eV narrower.", "Occupations of the d shells' natural orbitals, out of 1 for each spin, with U = 1 eV on V: V, majority 0.99 × 3, 0.16, 0.15 and minority 0.12 × 2, 0.04, 0.03 × 2."]}, "run_times": {"relaxation_and_ground_state": ["The learned potential PET-OMat, first guess at the structure, which DFT may not use (12 atoms): 10 s on 4 vCPUs (AMD EPYC).", "r²SCAN+U+rVV10 single point, 6 runs: from 4 s (12 atoms, 3×3×3 k-mesh, light settings) to 9 s (12 atoms, 3×3×3 k-mesh, spin-polarised) on 4 vCPUs (AMD EPYC), summing to 35 s.", "r²SCAN+U+rVV10 single point, 8 runs (spin-polarised, light settings): from 4 s (12 atoms, 4×4×4 k-mesh) to 6 s (24 atoms, 32 k-points) on 16 vCPUs (AMD EPYC), summing to 43 s.", "r²SCAN+U+rVV10 relaxation, 8 runs (spin-polarised): from 5 s (12 atoms, 50 k-points, 2 steps) to 14 s (12 atoms, 196 k-points, 2 steps) on 16 vCPUs (AMD EPYC), summing to 71 s.", "r²SCAN+U+rVV10 single point with band energies, 3 runs (24 atoms, spin-polarised): from 7 s (16 k-points, bands at 9 k-points) to 14 s (98 k-points, bands at 26 k-points) on 16 vCPUs (AMD EPYC), summing to 32 s.", "r²SCAN+U+rVV10+SOC single point with band energies (24 atoms, 16 k-points, bands at 9 k-points): 18 s on 16 vCPUs (AMD EPYC).", "Together these used 47 vCPU-minutes."]}}